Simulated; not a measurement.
{"formula": "Rb2IBr8", "space_group": "P-1", "property": "relaxed structure and formation energy", "method": {"name": "r²SCAN+rVV10", "program": "dft"}, "notes": ["The values with spin–orbit coupling rest on a further run, with no atom moved and the spins started along c. All the others leave it out.", "The hull is built from a list of measured and predicted phases of these elements, in the same method. Most of those were relaxed by a learned potential and then loosely by DFT, which in a few left the potential's cell as it was.", "A label such as Br1 counts that element's sites, in the structure's order.", "The formation energy is relative to bcc Rb, solid I₂ and solid Br₂.", "Its gap is called direct or indirect in the zone of the magnetic cell, which is twice as large as the crystal's primitive cell and folds its bands.", "r²SCAN+rVV10 can choose the wrong magnetic order, or give one to a crystal that really has none."], "caution": "Some of these results are doubtful; see the notes after them.", "structure": {"cell": {"a": 6.1, "b": 8.2, "c": 7.892, "alpha": 86.03, "beta": 84.63, "gamma": 92.72}, "sites": [["Rb", "2i", 0.2229, 0.3941, 0.733], ["I", "1a", 0, 0, 0], ["Br", "2i", 0.2443, 0.7415, -0.0284], ["Br", "2i", 0.2665, 0.0732, 0.357], ["Br", "2i", 0.2621, 0.3821, 0.2828], ["Br", "2i", 0.2731, 0.7679, 0.4276]], "relaxed_in": "r²SCAN+rVV10", "before_relaxation": {"source": "a calculated one from the Alexandria database", "space_group": "P-1", "cell": {"a": 6.3, "b": 8.551, "c": 9.616, "alpha": 88.78, "beta": 86.33, "gamma": 90}, "sites": [["Rb", "2i", 0.224, 0.4867, 0.6957], ["I", "1a", 0, 0, 0], ["Br", "2i", 0.0433, 0.6889, 0.0009], ["Br", "2i", 0.2748, 0.0075, 0.3462], ["Br", "2i", 0.2766, 0.3068, 0.342], ["Br", "2i", 0.2773, 0.7066, 0.3569]]}}, "values": {"formation_energy_eV_per_atom": -0.714, "energy_above_hull_meV_per_atom": 78, "cohesive_energy_eV_per_atom": 2.07, "band_gap_eV": 0.27, "gap_is_direct": false, "least_direct_gap_eV": 0.35, "density_g_per_cm3": 3.97, "volume_Å3_per_atom": 35.59, "magnetic_order": "antiferromagnetic", "kind_of_order_is_decided_in_this_method": true, "net_moment_μB_per_formula_unit": 0.0, "formation_energy_with_spin_orbit_eV_per_atom": -0.716, "band_gap_with_spin_orbit_eV": 0.22, "dimensions_of_bonding": 3, "is_polar": false, "nearest_neighbours_Å": {"Br–Br": 2.53, "I–Br": 2.66, "Rb–Br": 3.53}, "neighbours": {"Rb": "9 Br at 3.53 to 4.10 Å and 1 I at 3.85 Å [2 more Br at 4.32 to 4.36 Å]", "I": "2 Br at 2.66 Å (180° apart) and 2 Rb at 3.85 Å", "Br1": "1 I at 2.66 Å and 2 Rb at 3.53 and 3.59 Å", "Br2": "2 Br at 2.53 and 2.56 Å (179° apart) and 1 Rb at 4.10 Å", "Br3": "1 Br at 2.56 Å and 3 Rb (2 at 3.55 and 1 at 3.56 Å)", "Br4": "1 Br at 2.53 Å and 3 Rb (1 at 3.57, 1 at 3.62 and 1 at 3.75 Å)"}, "lowest_mixture_of_other_formulas": [{"formula": "RbIBr4", "space_group": "C2/c", "share_of_atoms": 0.545, "formation_energy_eV_per_atom": -0.743, "structure_is_from": "Alexandria"}, {"formula": "RbBr3", "space_group": "Pnma", "share_of_atoms": 0.364, "formation_energy_eV_per_atom": -1.063, "structure_is_by_analogy": true}, {"formula": "Br2", "share_of_atoms": 0.091}], "energy_above_that_mixture_meV_per_atom": 78}, "notes_on_the_results": {"notes": ["DFT reaches this structure both by itself and after a learned potential has taken the relaxation's first steps. No distortion of lower symmetry was looked for, except any that an order of spins or orbitals brings, so the crystal may be unstable against one.", "The crystal's relaxation moved far from the starting structure.", "Another structure of this formula, one from Alexandria in space group P-1 too, lies 1 meV per atom above the crystal, which counts as a tie, and has nearly the same volume.", "Spin–orbit coupling changes the gap by at most a third, and on average narrows the direct gaps by under a third of the least one, so the bands are taken not to be inverted by it.", "In r²SCAN+rVV10, a gap as narrow as this crystal's is often half the real one, or less."], "on_the_method": {"known_error": "On compounds with a large volume per atom in our tests, it missed measured formation enthalpies by 0.06 eV per atom and volumes by 1.7% on average. Its competing phases and elements may have used any of our builds. Put on one zero, their energies agreed within 0.13 meV per atom in nine of ten, but about one magnetic run in fifty ended in another state."}}, "run_times": {"relaxation_and_ground_state": ["The learned potential PET-MAD, first guess at the structure, which DFT may not use (11 atoms): 25 s on 4 vCPUs (AMD EPYC).", "r²SCAN+rVV10 single point, 21 runs (spin-polarised): from 7 s (11 atoms, 24 k-points) to 21 s (22 atoms, 24 k-points, light settings) on 16 vCPUs (Intel Xeon), summing to 4.3 min.", "r²SCAN+rVV10 single point (11 atoms, 36 k-points, light settings): 12 s on 4 vCPUs (Intel Xeon).", "r²SCAN+rVV10 relaxation, 7 runs (spin-polarised): from 11 s (11 atoms, 24 k-points, 2 steps) to 77 s (22 atoms, 60 k-points, 7 steps) on 16 vCPUs (Intel Xeon), summing to 3.9 min.", "r²SCAN+rVV10 single point with band energies, 4 runs (22 atoms, spin-polarised): from 18 s (18 k-points, bands at 13 k-points) to 81 s (60 k-points, bands at 126 k-points) on 16 vCPUs (Intel Xeon), summing to 3.6 min.", "r²SCAN+rVV10+SOC single point with band energies, 2 runs (22 atoms, 18 k-points): 62 s (with a search for the band edges over many further k-points) and 76 s (bands at 13 k-points) on 16 vCPUs (Intel Xeon).", "Together these used 3.8 vCPU-hours."]}}